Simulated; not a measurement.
{"formula": "CdMn2Br6", "space_group": "P-31m", "property": "one free layer's structure and bands, and the energy to peel it off the crystal", "method": {"name": "r²SCAN+U+rVV10 (U = 1.7 eV on Mn), with HSE06 for the gap that is marked so", "program": "dft", "known_error": "Layers with moments or a Hubbard U are all but untested against measurement, and in our tests of r²SCAN+rVV10 on others its exfoliation energies lay within the wide scatter of measurements for three crystals and 35% under the one measurement for a fourth, the gaps of 11 monolayers were on average a fifth narrower than tunnelling spectra give on a substrate (which itself narrows them), and the ionisation energies of three dichalcogenides were within 0.15 eV of the usual values on a substrate, so that with the narrow gaps their affinities came out 0.4 to 0.6 eV too large, while wide-gap BN's ionisation energy was 1.5 eV too small. Those tests were all without HSE06."}, "notes": ["The layer's gap and levels depend on the Hubbard U, and on the program: in our tests on three such layers, two programs' gaps differed by 0.03 to 0.5 eV.", "The layer's values leave out spin–orbit coupling.", "The free layer keeps the order of spins that it has within the crystal, though the crystal as a whole is antiferromagnetic, and no other was tried.", "The shortest contact between the crystal's layers is Br–Br.", "The layer was relaxed with about 14 Å of vacuum between its images, keeping its symmetry, and wasn't tested for distortions or unstable vibrations. Its cell is converged to about 0.3% by its stress, with any steps made between relaxations in fixed cells.", "The space group and the ground state are the bulk crystal's, as are the sizes of the errors in the later notes, though their warnings about the method hold for the layer too.", "The remaining notes are on the crystal's structure and ground state.", "In our tests on five chlorides and bromides, the gap in r²SCAN with a U was up to 1.5 eV too narrow.", "r²SCAN+U+rVV10 can choose the wrong magnetic order, or give one to a crystal that really has none."], "caution": "Some of these results are doubtful; see the notes after them.", "structure": {"free_layer": {"layer_group_in_its_standard_setting": "p-31m", "cell": {"a": 6.758, "b": 6.758, "gamma": 120.0}, "columns": ["element", "x", "y", "height_Å", "moment_within_its_sphere_μB"], "atoms": [["Cd", 0.0, 0.0, 0.0, 0.01], ["Mn", 0.3333, 0.6667, 0.0, 4.57], ["Mn", 0.6667, 0.3333, 0.0, 4.57], ["Br", 0.0, 0.6579, -1.537, 0.04], ["Br", 0.3421, 0.3421, -1.537, 0.04], ["Br", 0.6579, 0.0, -1.537, 0.04], ["Br", 0.0, 0.3421, 1.537, 0.04], ["Br", 0.3421, 0.0, 1.537, 0.04], ["Br", 0.6579, 0.6579, 1.537, 0.04]], "relaxed_in": "r²SCAN+U+rVV10 (U = 1.7 eV on Mn)"}, "bulk_crystal": {"cell": {"a": 6.758, "c": 6.264}, "sites": [["Cd", "1a", 0, 0, 0], ["Mn", "2c", "1/3", "2/3", 0], ["Br", "6k", 0.3418, 0, 0.2449]], "relaxed_in": "r²SCAN+U+rVV10 (U = 1.7 eV on Mn)", "starting_structure": "a calculated one, made by putting other elements into a structure from the Materials Project or the Crystallography Open Database and relaxing it with the learned potential PET-OMat"}}, "values": {"exfoliation_energy_meV_per_Å2": 12.5, "exfoliation_energy_meV_per_atom": 55, "layer_band_gap_eV": 3.59, "layer_gap_is_direct": false, "layer_least_direct_gap_within_one_spin_eV": 3.8, "layer_valence_top_at": "Γ", "layer_conduction_bottom_at": "K", "layer_band_gap_hse06_eV": 4.26, "layer_ionisation_energy_eV": 7.0, "layer_electron_affinity_eV": 3.4, "layer_magnetic_order": "ferromagnetic", "layer_net_moment_μB_per_formula_unit": 10.0, "layer_thickness_between_outermost_nuclei_Å": 3.07, "layer_strain_when_freed_percent": 0.0, "layer_spacing_in_the_crystal_Å": 6.26, "shortest_contact_between_layers_Å": 3.85}, "ground_state": {"method": "r²SCAN+U+rVV10", "program": "dft", "energy_above_hull_meV_per_atom": 2, "magnetic_order": "antiferromagnetic"}, "notes_on_the_results": {"notes": ["The edges of the layer's gap belong to opposite spins.", "Where the edges lie is less sure than the gap, since other valleys may come close.", "In HSE06, by the DFT code, at the same positions and without spin–orbit coupling, the layer's gap is 4.26 eV. The crystal's gap in HSE06 is 4.05 eV."]}, "run_times": {"this_property": ["r²SCAN+U+rVV10 single point, 5 runs (18 atoms, 48 k-points, spin-polarised): 8 to 20 s each on 16 vCPUs (AMD EPYC), summing to 67 s.", "r²SCAN+U+rVV10 single point, 2 runs (9 atoms, 16 k-points, spin-polarised, cell with vacuum): 14 s each on 4 vCPUs (AMD EPYC).", "r²SCAN+U+rVV10 relaxation in a fixed cell, 2 runs (9 atoms, 16 k-points, spin-polarised, cell with vacuum): 8 s (3 steps) and 10 s (4 steps) on 16 vCPUs (AMD EPYC).", "r²SCAN+U+rVV10 single point with band energies, 2 runs (9 atoms, 16 k-points, spin-polarised, cell with vacuum): 13 s (bands at 28 k-points) and 15 s (bands at 30 k-points) on 16 vCPUs (AMD EPYC).", "HSE06 single point with band energies, 2 runs (12 k-points, spin-polarised): 42 s (18 atoms, bands at 2 k-points) and 46 s (9 atoms, bands at 5 k-points, cell with vacuum) on 16 vCPUs (AMD EPYC).", "Together these used 55 vCPU-minutes."]}}